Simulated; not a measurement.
{"formula": "PaCoAu", "space_group": "Cmcm", "property": "Bader charges", "method": {"name": "r²SCAN, with Bader's analysis of the density", "program": "our DFT code", "known_error": "In our tests on over 100 crystals, our DFT code's and VASP's mean charges of an element differed by 0.01 e in the median, and by about 0.3 e at most, in perchlorates, where our DFT code's match a calculation with all the electrons."}, "notes": ["A Bader charge is not an oxidation state: in a salt it's usually smaller, and in an alloy it also counts how the atoms share the space.", "Our own script averages the atoms' charges, and gives any maximum of the density on a bond between two like atoms of a non-metal or metalloid to those atoms.", "Electrons between the atoms, as in an electride, count as an atom's unless the density has a maximum there.", "The values leave out spin–orbit coupling.", "The remaining notes are on the crystal's structure and ground state.", "Few compounds of Pa have been made, so a missing competing phase is likelier than usual.", "r²SCAN puts the magnetic metals Cr, Fe and Co too low in energy beside many of their compounds, so one that has been made can seem unstable, most of all where that element is among its competing phases.", "DFT can miss strong correlation in the 5f bands of protactinium, so the real states at the Fermi level may be quite different."], "values": {"mean_charges_e": {"Pa": 1.43, "Co": -0.8, "Au": -0.63}, "mean_basin_volumes_Å3": {"Pa": 19.7, "Co": 13.8, "Au": 20.9}}, "structure": {"cell": {"a": 3.515, "b": 16.831, "c": 3.683}, "sites": [["Pa", "4c", 0, 0.0952, 0.25], ["Co", "4c", 0, 0.4456, 0.25], ["Au", "4c", 0, 0.2895, 0.25]], "relaxed_in": "r²SCAN", "starting_structure": "a calculated one from the Alexandria database"}, "ground_state": {"method": "r²SCAN", "program": "our DFT code", "energy_above_hull_meV_per_atom": 32, "magnetic_order": "none"}, "run_times": {"this_property": ["Our DFT code, r²SCAN single point with Bader charges (6 atoms, 800 k-points): 37 s on 4 vCPUs (AMD EPYC)."]}}